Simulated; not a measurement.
{"formula": "CrAuAl2", "space_group": "P4/mmm", "property": "orbital make-up of the electronic states", "method": {"name": "r²SCAN, with Löwdin's projections of the states", "program": "our DFT code", "known_error": "In our tests on 61 crystals, our DFT code and VASP agreed within 0.05 eV on a centre and 1 point on a share nine times in ten, but another choice of orbitals often changes a share by 10 to 60% of itself, and typically moves a centre by 0.1 eV, or by 0.3 for an early metal's d and 0.7 for a metal's p."}, "notes": ["Our DFT code projects the states on free atoms' orbitals, made orthogonal by Löwdin's method, and our own script averages over energy, so counts and shares are approximate.", "A shell's centre is the mean energy of the middle 80% of its filled states, over all its element's atoms, and its marks are the means around their 10% and 90% points. Its count includes its share of the bonds, so a formally empty shell has one too.", "Energies are from the Fermi level, and states are counted down to −12 eV, or −17 for Cr 3d and Al 3p. A shell may have gaps between its marks, so its centre is a mean and needn't be a level. Weight in a distant band can pull a mark far out, and the centre too.", "Densities of states are of both spins, and are converged to about 5%, except beside narrow peaks and in dips. Those at the Fermi level are averaged over about 0.1 eV, so beside a steep edge they take in its tail.", "The rest of the states lies in shells that aren't named, such as most elements' outer s, or in no orbital, as between the atoms. Most metals' empty p shells aren't projected on, so their neighbours' counts and shares take in part of that weight.", "These states are calculated without spin–orbit coupling, which would split Au 5d.", "The remaining notes are on the crystal's structure and ground state.", "r²SCAN puts the magnetic metals Cr, Fe and Co too low in energy beside many of their compounds, so one that has been made can seem unstable, most of all where that element is among its competing phases.", "r²SCAN can give a metal moments that are too large, or that the real one lacks, and can choose the wrong order."], "structure": {"cell": {"a": 3.984, "c": 3.79}, "sites": [["Cr", "1a", 0, 0, 0], ["Au", "1c", 0.5, 0.5, 0], ["Al", "2e", 0, 0.5, 0.5]], "relaxed_in": "r²SCAN", "starting_structure": "a calculated one from the Alexandria database"}, "values": {"filled_shells": {"Cr 3d": {"electrons_per_atom": 5.2, "centre_eV": -2.03, "lower_mark_eV": -4.8, "upper_mark_eV": -0.7}, "Au 5d": {"electrons_per_atom": 9.5, "centre_eV": -6.1, "lower_mark_eV": -7.2, "upper_mark_eV": -4.0}, "Al 3p": {"electrons_per_atom": 2.4, "centre_eV": -4.32, "lower_mark_eV": -8.5, "upper_mark_eV": -0.9}}, "states_at_the_fermi_level_per_eV_per_atom": 0.33, "mean_states_per_eV_per_atom_in_ranges_from_the_fermi_level": {"−1.5 to 0 eV": 0.49, "−0.3 to 0 eV": 0.34, "0 to 0.3 eV": 0.37, "0 to 1.5 eV": 0.39}, "shares_at_the_fermi_level_percent": {"Cr 3d": 46, "Al 3p": 32, "Au 5d": 7, "the rest": 15}, "states_at_the_fermi_level_per_eV_per_atom_of_its_element": {"Cr 3d": 0.61, "Au 5d": 0.086, "Al 3p": 0.21}}, "ground_state": {"method": "r²SCAN", "program": "our DFT code", "energy_above_hull_meV_per_atom": 76, "magnetic_order": "antiferromagnetic"}, "notes_on_the_results": {"notes": ["Within 1.5 eV of the Fermi level the density of states, per eV and atom and averaged over about 0.1 eV, is highest (0.69) at −1.15 eV. Within 1.5 eV of the Fermi level it is lowest (0.33) at the Fermi level."]}, "run_times": {"this_property": ["Our DFT code, r²SCAN single point with density of states (16 atoms, 243 k-points, 1,445-point k-mesh for the density of states, spin-polarised): 29 s on 16 vCPUs (AMD EPYC)."]}}